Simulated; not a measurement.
{"material": "TiB₂ on InAlP₂(001)", "family": "semiconductors under one contact", "design": {"semiconductor": "InAlP2", "face": "(001)", "contact": "TiB2"}, "name": "TiB₂ on InAlP₂(001)", "semiconductor": "InAlP2", "semiconductor_face": "(001)", "contact": "TiB2", "contact_structure": "AlB₂ type", "contact_space_group": "P6/mmm", "spin": "none, so any magnetic order is left out", "terminating_element": null, "segregated_element": null, "method": "Periodic cells of alternating semiconductor and contact, each with two interfaces and its own orientation of the contact, which takes the strain. The learned potential PET-MAD chose each cell's endings and arrangement. Our DFT code then relaxed all but the semiconductor's middle in r²SCAN (PAW, 480 eV). A barrier joins r²SCAN's Fermi level to the bulk's HSE06 band edges through the electrostatic potential in that middle, with spin–orbit coupling in the valence edge. It and the interface energy are means of the cell's two interfaces. The interface energy is against the bulk semiconductor and the strained contact, whose strain energy is the learned potential's, at the chemical potentials given, which are in the middle of any range that is left free, and against the pure element for any added atoms. That with no reservoir has each cell at the potentials that favour it least, of those that the two crystals allow with the difference between the two mixed elements held as given. A relaxation has settled once its forces are under 0.12 eV/Å and the next step promises under 0.03 eV, or once they are under 0.35 eV/Å and two steps have gained under 0.03 eV.", "check_against_measurements": {"summary": "The calculated electron barriers were compared with 84 published values, for cleanly laid metals and a few silicides on 16 semiconductors, and their difference between two semiconductors under one contact was 0.42 eV off (root mean square), or 0.38 eV without two partly finished cases. Diamond, SiC, GaN and ZnO were then set aside, as their barriers had been 0.6 to 1.2 eV off in separate checks of changing the contact, and on the other eleven it was 0.30 eV off, against 0.58 eV for predicting none, with barriers that were 0.16 eV too low on average, and nearly 0.4 eV on ZnS, ZnTe and CdTe. The difference between two contacts on one III–V crystal was worse than predicting none, and so was that between two nitrides or other such compounds on Si or Ge. On Ge, counting a later comparison, six of the seven contacts that were calculated under 0.35 eV measure 0.49 to 0.60. The ordered alloys, InAs, GaSb, AlSb, AlP, BP, BAs, BeTe, CdSe, the polar faces of CdS, compound contacts on any of these but Si and Ge, hole barriers, interface energies and the effect of changing the face are unchecked.", "properties": {"electron barrier": {"bar": "missed, with an error in a change of 0.42 eV, against a bar of 0.40 and 1.50 for predicting no change, once two partly finished cases are counted", "least_change_taken_as_resolved": "0.45 eV"}}, "failed": {"a barrier's change between two contacts on one III–V crystal": "an error in a change of 0.22 eV, against a bar of 0.40 and 0.17 for predicting no change", "a barrier's change between two nitrides or other such compounds on Si or Ge": "an error in a change of 0.36 eV, against a bar of 0.40 and 0.26 for predicting no change"}}, "notes": ["every interface is clean and at 0 K; the search lets the outer 3 to 4 Å of each crystal mix, which for a reactive metal can take up most or all of the contact, as that may be only 11 Å thick", "the search is short and can miss the lowest arrangement, and the barriers have no image lowering or band bending", "the k-mesh is shifted to leave out the zone's centre, so states at a band's very edge aren't sampled; a negative barrier means that the Fermi level lies in the band, and its size is rough", "VASP supplied the band edges' small steps from the k-mesh to the true extrema, and the spin–orbit shift", "the two mixed elements' chemical potentials differ as the energies of formation of InP and AlP do, or as nearly as the contact allows", "InAlP₂ is an ordered crystal, which stands for the alloy with equal parts"], "caution": "Some of these results are doubtful; see the notes after them.", "electron_barrier_eV": 1.06, "hole_barrier_eV": 1.17, "hse06_band_gap_eV": 2.23, "interface_energy_J_per_m2": 1.82, "interface_energy_with_no_reservoir_J_per_m2": 3.54, "values_are": "means over the cells", "cells_without_a_result": 0, "barrier_standard_error_eV": 0.1, "barrier_standard_error_is": "from the difference between a cell's two interfaces", "chemical_potentials_against_the_elements_eV": {"In": -0.36, "Al": -1.1, "P": -0.36, "Ti": -1.68, "B": -0.84}, "cells": [{"contact_face": "(10-10)", "contact_strains_percent": [4.9, -1.6], "area_angstrom2": 80.5, "formula": "Al20B80In20P47Ti48", "electron_barrier_eV": 1.06, "hole_barrier_eV": 1.17, "interface_energy_J_per_m2": 1.8, "rough_electron_barriers_at_the_semiconductors_upper_and_lower_faces_from_the_field_in_its_middle_eV": [0.86, 1.26], "k_mesh": [4, 4, 1], "largest_force_eV_per_angstrom": 0.078, "relaxation_settled": true, "thickest_mixed_layer_angstrom": 0.0, "contact_atoms": 128, "contact_atoms_over_3.6_angstrom_from_the_semiconductors": 83, "structure_from_the_learned_potential": {"lattice_angstrom": [[4.012, 8.024, 0.0], [-8.024, 4.012, 0.0], [3.228, -2.753, 38.918]], "species": ["Ti", "Ti", "Ti", "Ti", "Ti", "Ti", "Ti", "Ti", "B", "B", "B", "B", "B", "B", "B", "B", "B", "B", "B", "B", "B", "B", "B", "B", "Ti", "Ti", "Ti", "Ti", "Ti", "Ti", "Ti", "Ti", "P", "P", "P", "P", "P", "P", "P", "In", "In", "In", "In", "In", "P", "P", "P", "P", "P", "Al", "Al", "Al", "Al", "Al", "P", "P", "P", "P", "P", "In", "In", "In", "In", "In", "P", "P", "P", "P", "P", "Al", "Al", "Al", "Al", "Al", "P", "P", "P", "P", "P", "In", "In", "In", "In", "In", "P", "P", "P", "P", "P", "Al", "Al", "Al", "Al", "Al", "P", "P", "P", "P", "P", "In", "In", "In", "In", "In", "P", "P", "P", "P", "P", "Al", "Al", "Al", "Al", "Al", "P", "P", "P", "P", "P", "Ti", "Ti", "Ti", "Ti", "Ti", "Ti", "Ti", "Ti", "B", "B", "B", "B", "B", "B", "B", "B", "B", "B", "B", "B", "B", "B", "B", "B", "Ti", "Ti", "Ti", "Ti", "Ti", "Ti", "Ti", "Ti", "B", "B", "B", "B", "B", "B", "B", "B", "B", "B", "B", "B", "B", "B", "B", "B", "Ti", "Ti", "Ti", "Ti", "Ti", "Ti", "Ti", "Ti", "B", "B", "B", "B", "B", "B", "B", "B", "B", "B", "B", "B", "B", "B", "B", "B", "Ti", "Ti", "Ti", "Ti", "Ti", "Ti", "Ti", "Ti", "B", "B", "B", "B", "B", "B", "B", "B", "B", "B", "B", "B", "B", "B", "B", "B"], "cartesian_positions_angstrom": [[-1.114, 8.407, -15.676], [-5.131, 10.412, -15.671], [-0.11, 5.397, -15.666], [-4.126, 7.399, -15.661], [-7.137, 6.4, -15.66], [-2.119, 1.384, -15.673], [-6.136, 3.395, -15.667], [-3.123, 4.399, -15.66], [-3.125, 9.402, -14.804], [0.901, 7.406, -14.807], [-8.149, 4.393, -14.801], [-6.135, 8.402, -14.784], [-2.119, 6.404, -14.79], [-1.114, 3.392, -14.792], [-4.128, 2.392, -14.8], [-5.131, 5.401, -14.77], [0.389, 3.889, -13.92], [-4.638, 8.905, -13.942], [-0.609, 6.905, -13.957], [-6.64, 4.902, -13.932], [-3.616, 5.903, -13.93], [-2.615, 2.884, -13.962], [-1.625, 9.907, -13.975], [2.389, 7.904, -13.917], [-3.644, 10.892, -13.131], [-0.635, 1.881, -13.104], [0.396, 8.918, -13.118], [-2.616, 7.915, -13.074], [1.402, 5.903, -13.09], [-4.632, 3.888, -13.072], [-1.601, 4.902, -13.065], [-5.638, 6.908, -12.999], [-0.507, 6.952, -11.969], [-4.643, 8.972, -11.924], [-6.78, 4.798, -11.926], [-3.621, 5.878, -11.926], [-1.6, 9.933, -11.971], [-2.62, 2.874, -11.941], [0.364, 3.905, -11.912], [-1.967, 1.368, -9.847], [2.009, 6.519, -9.971], [-6.013, 6.445, -9.939], [-2.013, 9.441, -9.456], [-2.042, 6.652, -9.644], [0.015, 2.038, -8.358], [-3.899, 2.0, -8.262], [-4.119, 10.055, -8.265], [-4.085, 6.017, -8.27], [0.055, 5.984, -8.338], [-0.023, 4.012, -7.027], [-3.997, 4.013, -6.999], [-3.965, 12.073, -7.011], [-4.079, 8.027, -6.963], [0.051, 7.99, -6.971], [-5.997, 4.006, -5.696], [1.956, 4.007, -5.678], [2.056, 8.025, -5.684], [-2.001, 4.021, -5.701], [-2.012, 8.021, -5.719], [-2.006, 10.03, -4.14], [-6.018, 6.018, -4.14], [2.006, 6.018, -4.14], [-2.006, 2.006, -4.14], [-2.006, 6.018, -4.14], [0.0, 10.03, -2.588], [-4.012, 6.018, -2.588], [-4.012, 10.03, -2.588], [0.0, 2.006, -2.588], [0.0, 6.018, -2.588], [-4.012, 4.012, -1.294], [-4.012, 8.024, -1.294], [0.0, 0.0, -1.294], [0.0, 4.012, -1.294], [0.0, 8.024, -1.294], [-6.018, 4.012, 0.0], [2.006, 4.012, 0.0], [2.006, 8.024, 0.0], [-2.006, 4.012, 0.0], [-2.006, 8.024, 0.0], [-2.006, 10.03, 1.552], [-6.018, 6.018, 1.552], [2.006, 6.018, 1.552], [-2.006, 2.006, 1.552], [-2.006, 6.018, 1.552], [0.0, 10.03, 3.104], [-4.012, 6.018, 3.104], [-4.012, 10.03, 3.104], [0.0, 2.006, 3.104], [0.0, 6.018, 3.104], [-4.012, 4.012, 4.398], [-4.012, 8.024, 4.398], [0.0, 0.0, 4.398], [0.0, 4.012, 4.398], [0.0, 8.024, 4.398], [-6.014, 4.035, 5.698], [2.005, 4.069, 5.706], [1.998, 7.957, 5.722], [-2.009, 3.976, 5.702], [-1.998, 8.013, 5.669], [-2.005, 10.022, 7.201], [-5.977, 6.077, 7.221], [-1.985, 6.01, 7.212], [-2.082, 1.944, 7.235], [1.987, 6.002, 7.384], [-0.011, 1.97, 8.724], [-3.975, 6.132, 8.794], [-0.054, 10.006, 8.836], [-3.927, 9.9, 8.866], [-0.081, 6.031, 8.912], [-7.648, 3.975, 9.919], [-3.98, 4.078, 10.01], [-0.416, 3.909, 10.036], [-3.27, 7.963, 10.292], [-0.457, 8.062, 10.302], [-5.886, 4.459, 11.497], [-2.021, 2.654, 11.604], [1.282, 3.764, 11.657], [2.899, 7.526, 11.672], [-2.794, 5.692, 11.687], [-1.851, 7.705, 12.754], [0.104, 1.633, 12.772], [-4.879, 6.634, 12.799], [1.033, 8.65, 12.807], [-2.939, 10.643, 12.84], [-3.909, 3.673, 12.838], [-0.871, 4.65, 12.85], [2.116, 5.643, 12.915], [-0.911, 9.666, 13.639], [-3.901, 8.655, 13.646], [0.104, 6.656, 13.659], [-1.906, 2.65, 13.651], [-5.916, 4.642, 13.672], [3.105, 7.674, 13.671], [1.106, 3.637, 13.672], [-2.881, 5.662, 13.678], [-7.423, 4.148, 14.499], [-2.404, 9.155, 14.508], [-0.397, 3.132, 14.504], [-3.42, 2.141, 14.51], [-4.408, 5.155, 14.515], [-1.385, 6.171, 14.519], [-5.393, 8.141, 14.523], [1.591, 7.166, 14.529], [-1.41, 1.143, 15.376], [-6.412, 6.147, 15.377], [-5.421, 3.146, 15.381], [-2.398, 4.148, 15.385], [-3.399, 7.161, 15.386], [-4.408, 10.162, 15.39], [0.611, 5.15, 15.398], [-0.402, 8.166, 15.396], [-7.423, 4.15, 16.271], [-2.403, 9.16, 16.282], [-3.407, 2.143, 16.274], [1.606, 7.165, 16.285], [-5.408, 8.15, 16.282], [-4.408, 5.153, 16.274], [-1.4, 6.159, 16.281], [-0.396, 3.139, 16.27], [3.111, 7.662, 17.142], [-3.907, 8.658, 17.144], [-0.9, 9.667, 17.141], [0.102, 6.659, 17.146], [1.107, 3.642, 17.14], [-5.915, 4.649, 17.136], [-2.904, 5.655, 17.143], [-1.902, 2.644, 17.139], [2.111, 5.652, 18.011], [-4.91, 6.653, 18.012], [-1.902, 7.66, 18.015], [-0.898, 4.648, 18.01], [0.104, 1.641, 18.007], [-2.906, 10.669, 18.009], [-3.906, 3.649, 18.009], [1.108, 8.666, 18.014], [3.113, 7.661, 18.888], [-3.908, 8.66, 18.888], [-0.898, 9.667, 18.888], [0.104, 6.656, 18.89], [1.106, 3.644, 18.888], [-5.914, 4.65, 18.886], [-2.904, 5.652, 18.889], [-1.901, 2.645, 18.888], [1.608, 7.158, 19.755], [-5.413, 8.159, 19.754], [-2.403, 9.164, 19.753], [-1.401, 6.153, 19.757], [-0.398, 3.145, 19.758], [-7.418, 4.15, 19.755], [-4.409, 5.151, 19.756], [-3.405, 2.145, 19.756], [0.606, 5.15, 20.63], [-6.414, 6.155, 20.631], [-3.405, 7.156, 20.629], [-2.402, 4.148, 20.633], [-1.4, 1.142, 20.632], [-4.409, 10.168, 20.626], [-5.411, 3.148, 20.627], [-0.396, 8.161, 20.628], [1.608, 7.159, 21.499], [-5.412, 8.159, 21.498], [-2.402, 9.163, 21.495], [-1.401, 6.152, 21.503], [-0.398, 3.146, 21.507], [-7.417, 4.151, 21.501], [-4.408, 5.15, 21.503], [-3.405, 2.145, 21.503], [0.102, 6.653, 22.362], [1.108, 3.647, 22.37], [-3.906, 8.661, 22.357], [-2.904, 5.648, 22.375], [-1.904, 2.648, 22.381], [3.113, 7.664, 22.363], [-5.912, 4.653, 22.369], [-0.898, 9.667, 22.361]]}, "structure_relaxed_in_r2scan": {"lattice_angstrom": [[4.012, 8.024, 0.0], [-8.024, 4.012, 0.0], [3.227, -2.742, 38.913]], "species": ["Ti", "Ti", "Ti", "Ti", "Ti", "Ti", "Ti", "Ti", "B", "B", "B", "B", "B", "B", "B", "B", "B", "B", "B", "B", "B", "B", "B", "B", "Ti", "Ti", "Ti", "Ti", "Ti", "Ti", "Ti", "Ti", "P", "P", "P", "P", "P", "P", "P", "In", "In", "In", "In", "In", "P", "P", "P", "P", "P", "Al", "Al", "Al", "Al", "Al", "P", "P", "P", "P", "P", "In", "In", "In", "In", "In", "P", "P", "P", "P", "P", "Al", "Al", "Al", "Al", "Al", "P", "P", "P", "P", "P", "In", "In", "In", "In", "In", "P", "P", "P", "P", "P", "Al", "Al", "Al", "Al", "Al", "P", "P", "P", "P", "P", "In", "In", "In", "In", "In", "P", "P", "P", "P", "P", "Al", "Al", "Al", "Al", "Al", "P", "P", "P", "P", "P", "Ti", "Ti", "Ti", "Ti", "Ti", "Ti", "Ti", "Ti", "B", "B", "B", "B", "B", "B", "B", "B", "B", "B", "B", "B", "B", "B", "B", "B", "Ti", "Ti", "Ti", "Ti", "Ti", "Ti", "Ti", "Ti", "B", "B", "B", "B", "B", "B", "B", "B", "B", "B", "B", "B", "B", "B", "B", "B", "Ti", "Ti", "Ti", "Ti", "Ti", "Ti", "Ti", "Ti", "B", "B", "B", "B", "B", "B", "B", "B", "B", "B", "B", "B", "B", "B", "B", "B", "Ti", "Ti", "Ti", "Ti", "Ti", "Ti", "Ti", "Ti", "B", "B", "B", "B", "B", "B", "B", "B", "B", "B", "B", "B", "B", "B", "B", "B"], "cartesian_positions_angstrom": [[-1.116, 8.391, -15.67], [-5.133, 10.398, -15.674], [-0.115, 5.384, -15.669], [-4.128, 7.388, -15.662], [-7.145, 6.387, -15.658], [-2.124, 1.37, -15.674], [-6.142, 3.384, -15.661], [-3.129, 4.388, -15.659], [-3.134, 9.386, -14.804], [0.899, 7.393, -14.813], [-8.156, 4.377, -14.813], [-6.134, 8.385, -14.781], [-2.121, 6.392, -14.793], [-1.12, 3.385, -14.798], [-4.13, 2.383, -14.803], [-5.139, 5.394, -14.773], [0.383, 3.883, -13.921], [-4.633, 8.886, -13.946], [-0.607, 6.886, -13.956], [-6.647, 4.889, -13.94], [-3.625, 5.894, -13.937], [-2.619, 2.874, -13.961], [-1.632, 9.898, -13.97], [2.392, 7.889, -13.944], [-3.645, 10.884, -13.139], [-0.627, 1.877, -13.115], [0.378, 8.898, -13.129], [-2.629, 7.9, -13.065], [1.405, 5.891, -13.088], [-4.63, 3.874, -13.066], [-1.61, 4.892, -13.072], [-5.638, 6.895, -12.946], [-0.496, 6.926, -11.973], [-4.65, 8.972, -11.935], [-6.784, 4.789, -11.951], [-3.624, 5.872, -11.944], [-1.592, 9.915, -11.976], [-2.615, 2.83, -11.96], [0.355, 3.913, -11.927], [-1.949, 1.343, -9.769], [1.964, 6.555, -10.002], [-5.948, 6.474, -9.952], [-2.017, 9.442, -9.454], [-2.038, 6.649, -9.623], [0.065, 2.047, -8.364], [-3.913, 2.017, -8.244], [-4.13, 10.06, -8.283], [-4.073, 6.019, -8.248], [0.048, 5.994, -8.332], [-0.022, 4.011, -7.027], [-3.998, 4.016, -6.98], [-3.956, 12.073, -7.019], [-4.073, 8.041, -6.963], [0.038, 8.0, -6.972], [-6.0, 4.009, -5.686], [1.96, 4.013, -5.674], [2.052, 8.03, -5.69], [-1.998, 4.018, -5.69], [-2.013, 8.026, -5.705], [-2.006, 10.03, -4.14], [-6.018, 6.018, -4.14], [2.006, 6.018, -4.14], [-2.006, 2.006, -4.14], [-2.006, 6.018, -4.14], [0.0, 10.03, -2.588], [-4.012, 6.018, -2.588], [-4.012, 10.03, -2.588], [0.0, 2.006, -2.588], [0.0, 6.018, -2.588], [-4.012, 4.012, -1.294], [-4.012, 8.024, -1.294], [0.0, 0.0, -1.294], [0.0, 4.012, -1.294], [0.0, 8.024, -1.294], [-6.018, 4.012, 0.0], [2.006, 4.012, 0.0], [2.006, 8.024, 0.0], [-2.006, 4.012, 0.0], [-2.006, 8.024, 0.0], [-2.006, 10.03, 1.552], [-6.018, 6.018, 1.552], [2.006, 6.018, 1.552], [-2.006, 2.006, 1.552], [-2.006, 6.018, 1.552], [0.0, 10.03, 3.104], [-4.012, 6.018, 3.104], [-4.012, 10.03, 3.104], [0.0, 2.006, 3.104], [0.0, 6.018, 3.104], [-4.012, 4.012, 4.398], [-4.012, 8.024, 4.398], [0.0, 0.0, 4.398], [0.0, 4.012, 4.398], [0.0, 8.024, 4.398], [-6.016, 4.039, 5.701], [2.008, 4.071, 5.706], [2.002, 7.968, 5.711], [-2.007, 3.982, 5.702], [-2.001, 8.015, 5.678], [-1.99, 10.028, 7.208], [-5.971, 6.08, 7.224], [-1.971, 6.009, 7.223], [-2.077, 1.947, 7.232], [1.992, 6.014, 7.369], [-0.011, 1.998, 8.732], [-3.97, 6.096, 8.809], [-0.046, 10.019, 8.842], [-3.924, 9.93, 8.869], [-0.056, 6.073, 8.906], [-7.653, 4.003, 9.933], [-3.929, 4.055, 10.071], [-0.417, 3.969, 10.016], [-3.274, 7.972, 10.253], [-0.406, 8.102, 10.338], [-5.898, 4.477, 11.55], [-2.006, 2.648, 11.628], [1.227, 3.734, 11.697], [2.916, 7.509, 11.688], [-2.811, 5.725, 11.708], [-1.831, 7.709, 12.754], [0.073, 1.64, 12.78], [-4.899, 6.632, 12.809], [1.026, 8.636, 12.804], [-2.949, 10.639, 12.846], [-3.91, 3.682, 12.808], [-0.88, 4.642, 12.834], [2.112, 5.634, 12.905], [-0.917, 9.673, 13.658], [-3.92, 8.657, 13.638], [0.109, 6.646, 13.666], [-1.922, 2.65, 13.649], [-5.921, 4.642, 13.657], [3.099, 7.674, 13.678], [1.094, 3.631, 13.687], [-2.894, 5.663, 13.675], [-7.427, 4.151, 14.498], [-2.404, 9.153, 14.504], [-0.403, 3.131, 14.513], [-3.428, 2.136, 14.513], [-4.416, 5.157, 14.515], [-1.392, 6.172, 14.516], [-5.405, 8.134, 14.524], [1.59, 7.166, 14.53], [-1.418, 1.137, 15.381], [-6.419, 6.148, 15.383], [-5.425, 3.139, 15.381], [-2.411, 4.149, 15.378], [-3.4, 7.161, 15.384], [-4.41, 10.162, 15.388], [0.608, 5.148, 15.398], [-0.409, 8.166, 15.391], [-7.428, 4.153, 16.266], [-2.408, 9.16, 16.27], [-3.413, 2.145, 16.268], [1.604, 7.163, 16.28], [-5.415, 8.145, 16.276], [-4.41, 5.15, 16.268], [-1.406, 6.152, 16.272], [-0.404, 3.135, 16.267], [3.11, 7.658, 17.137], [-3.909, 8.653, 17.137], [-0.903, 9.664, 17.136], [0.099, 6.658, 17.139], [1.104, 3.637, 17.138], [-5.918, 4.646, 17.134], [-2.908, 5.654, 17.137], [-1.908, 2.642, 17.136], [2.107, 5.652, 18.003], [-4.914, 6.653, 18.007], [-1.906, 7.658, 18.007], [-0.903, 4.649, 18.002], [0.101, 1.638, 18.006], [-2.914, 10.665, 18.003], [-3.911, 3.647, 18.002], [1.104, 8.662, 18.007], [3.108, 7.661, 18.886], [-3.911, 8.658, 18.884], [-0.904, 9.666, 18.885], [0.1, 6.653, 18.886], [1.103, 3.644, 18.886], [-5.919, 4.65, 18.882], [-2.907, 5.65, 18.885], [-1.907, 2.646, 18.884], [1.605, 7.156, 19.75], [-5.416, 8.156, 19.749], [-2.409, 9.162, 19.748], [-1.404, 6.149, 19.752], [-0.402, 3.144, 19.752], [-7.422, 4.148, 19.751], [-4.411, 5.148, 19.75], [-3.408, 2.143, 19.751], [0.605, 5.15, 20.63], [-6.417, 6.153, 20.633], [-3.408, 7.152, 20.631], [-2.41, 4.146, 20.633], [-1.408, 1.138, 20.634], [-4.414, 10.165, 20.628], [-5.418, 3.144, 20.627], [-0.4, 8.158, 20.63], [1.604, 7.158, 21.498], [-5.417, 8.158, 21.496], [-2.408, 9.162, 21.492], [-1.406, 6.147, 21.5], [-0.404, 3.146, 21.504], [-7.423, 4.151, 21.499], [-4.41, 5.149, 21.5], [-3.408, 2.145, 21.499], [0.101, 6.651, 22.358], [1.105, 3.646, 22.368], [-3.911, 8.657, 22.354], [-2.908, 5.645, 22.372], [-1.91, 2.648, 22.377], [3.108, 7.66, 22.358], [-5.915, 4.649, 22.364], [-0.903, 9.665, 22.354]]}}, {"contact_face": "(0001)", "contact_strains_percent": [4.3, -2.6], "area_angstrom2": 96.6, "formula": "Al24B96In24P57Ti60", "electron_barrier_eV": 1.14, "hole_barrier_eV": 1.1, "interface_energy_J_per_m2": 1.75, "rough_electron_barriers_at_the_semiconductors_upper_and_lower_faces_from_the_field_in_its_middle_eV": [1.26, 1.02], "k_mesh": [4, 4, 1], "largest_force_eV_per_angstrom": 0.055, "relaxation_settled": true, "thickest_mixed_layer_angstrom": 0.0, "contact_atoms": 156, "contact_atoms_over_3.6_angstrom_from_the_semiconductors": 113, "structure_from_the_learned_potential": {"lattice_angstrom": [[4.012, 8.024, 0.0], [-8.024, 8.024, 0.0], [1.183, -6.477, 39.246]], "species": ["Ti", "Ti", "Ti", "Ti", "Ti", "Ti", "Ti", "Ti", "Ti", "Ti", "Ti", "Ti", "B", "B", "B", "B", "B", "B", "B", "B", "B", "B", "B", "B", "B", "B", "B", "B", "B", "B", "B", "B", "B", "B", "B", "B", "Ti", "Ti", "Ti", "Ti", "Ti", "Ti", "Ti", "Ti", "Ti", "Ti", "Ti", "Ti", "P", "P", "P", "P", "P", "P", "P", "In", "In", "In", "In", "In", "In", "P", "P", "P", "P", "P", "P", "Al", "Al", "Al", "Al", "Al", "Al", "P", "P", "P", "P", "P", "P", "In", "In", "In", "In", "In", "In", "P", "P", "P", "P", "P", "P", "Al", "Al", "Al", "Al", "Al", "Al", "P", "P", "P", "P", "P", "P", "In", "In", "In", "In", "In", "In", "P", "P", "P", "P", "P", "P", "Al", "Al", "Al", "Al", "Al", "Al", "P", "P", "P", "P", "P", "P", "In", "In", "In", "In", "In", "In", "P", "P", "P", "P", "P", "P", "Al", "Al", "Al", "Al", "Al", "Al", "P", "P", "P", "P", "P", "P", "P", "P", "Ti", "Ti", "Ti", "Ti", "Ti", "Ti", "Ti", "Ti", "Ti", "Ti", "Ti", "Ti", "B", "B", "B", "B", "B", "B", "B", "B", "B", "B", "B", "B", "B", "B", "B", "B", "B", "B", "B", "B", "B", "B", "B", "B", "Ti", "Ti", "Ti", "Ti", "Ti", "Ti", "Ti", "Ti", "Ti", "Ti", "Ti", "Ti", "B", "B", "B", "B", "B", "B", "B", "B", "B", "B", "B", "B", "B", "B", "B", "B", "B", "B", "B", "B", "B", "B", "B", "B", "Ti", "Ti", "Ti", "Ti", "Ti", "Ti", "Ti", "Ti", "Ti", "Ti", "Ti", "Ti", "B", "B", "B", "B", "B", "B", "B", "B", "B", "B", "B", "B", "B", "B", "B", "B", "B", "B", "B", "B", "B", "B", "B", "B"], "cartesian_positions_angstrom": [[1.03, 3.43, -16.347], [-3.978, 11.468, -16.337], [-0.64, 6.114, -16.337], [-2.309, 8.791, -16.335], [-5.319, 8.776, -16.335], [-1.982, 3.428, -16.336], [-0.31, 0.749, -16.328], [2.372, 6.115, -16.329], [0.696, 8.787, -16.328], [-0.971, 11.467, -16.325], [-3.65, 6.106, -16.324], [-2.642, 14.134, -16.318], [-0.532, 4.322, -14.778], [-5.546, 12.358, -14.767], [-5.43, 10.568, -14.76], [-3.87, 9.688, -14.755], [-2.199, 7.002, -14.748], [0.925, 5.222, -14.742], [-6.884, 9.647, -14.738], [-0.42, 2.519, -14.737], [-0.754, 7.905, -14.731], [-0.869, 9.693, -14.727], [-6.761, 7.884, -14.724], [-3.746, 7.892, -14.722], [2.258, 7.888, -14.722], [-2.538, 12.361, -14.721], [-3.536, 4.323, -14.716], [-2.421, 10.597, -14.713], [-2.077, 5.217, -14.716], [0.801, 7.002, -14.711], [2.135, 9.656, -14.701], [-4.087, 13.248, -14.695], [0.592, 10.577, -14.694], [-5.201, 6.996, -14.691], [-4.212, 15.018, -14.68], [-5.084, 5.221, -14.672], [1.026, 3.423, -13.31], [-5.294, 8.813, -13.228], [-2.324, 8.838, -13.211], [-1.91, 3.429, -13.179], [-4.046, 11.471, -13.18], [-0.631, 6.089, -13.174], [0.643, 8.787, -13.163], [2.347, 6.08, -13.141], [-3.566, 6.088, -13.136], [-2.615, 14.13, -13.118], [-0.307, 0.709, -13.114], [-0.991, 11.466, -13.088], [-2.017, 7.337, -11.456], [-0.189, 4.32, -11.401], [1.973, 7.901, -11.382], [-3.367, 4.201, -11.384], [-2.725, 12.311, -11.362], [-6.565, 8.09, -11.345], [-5.87, 12.099, -11.249], [-1.655, 9.985, -10.429], [-1.831, 2.193, -10.135], [-5.845, 9.985, -9.721], [-2.146, 14.152, -9.738], [1.982, 6.098, -9.621], [-2.126, 5.731, -9.573], [0.095, 10.036, -8.495], [-3.689, 9.983, -8.462], [0.036, 2.03, -8.332], [-4.168, 6.049, -8.178], [-0.045, 6.012, -8.155], [-4.052, 14.065, -8.119], [-0.041, 11.969, -7.04], [-0.0, 8.112, -7.033], [-3.962, 11.937, -7.033], [-3.974, 8.107, -6.998], [-0.005, 0.071, -6.945], [0.021, 3.973, -6.941], [-2.0, 12.008, -5.692], [-5.995, 8.055, -5.699], [2.053, 3.982, -5.703], [1.984, 8.046, -5.694], [-2.033, 3.999, -5.719], [-1.981, 8.036, -5.7], [-2.006, 10.03, -4.14], [-6.018, 6.018, -4.14], [-6.018, 10.03, -4.14], [2.006, 6.018, -4.14], [2.006, 10.03, -4.14], [-2.006, 6.018, -4.14], [0.0, 10.03, -2.588], [-4.012, 6.018, -2.588], [-4.012, 10.03, -2.588], [-4.012, 14.041, -2.588], [0.0, 2.006, -2.588], [0.0, 6.018, -2.588], [0.0, 12.035, -1.294], [-4.012, 8.024, -1.294], [-4.012, 12.035, -1.294], [0.0, 0.0, -1.294], [0.0, 4.012, -1.294], [0.0, 8.024, -1.294], [-2.006, 12.035, 0.0], [-6.018, 8.024, 0.0], [2.006, 4.012, 0.0], [2.006, 8.024, 0.0], [-2.006, 4.012, 0.0], [-2.006, 8.024, 0.0], [-2.006, 10.03, 1.552], [-6.018, 6.018, 1.552], [-6.018, 10.03, 1.552], [2.006, 6.018, 1.552], [2.006, 10.03, 1.552], [-2.006, 6.018, 1.552], [0.0, 10.03, 3.104], [-4.012, 6.018, 3.104], [-4.012, 10.03, 3.104], [-4.012, 14.041, 3.104], [0.0, 2.006, 3.104], [0.0, 6.018, 3.104], [0.0, 12.035, 4.398], [-4.012, 8.024, 4.398], [-4.012, 12.035, 4.398], [0.0, 0.0, 4.398], [0.0, 4.012, 4.398], [0.0, 8.024, 4.398], [-1.995, 11.972, 5.708], [-6.021, 7.998, 5.693], [2.005, 4.076, 5.652], [2.011, 8.066, 5.675], [-2.012, 4.009, 5.734], [-2.012, 7.978, 5.696], [-6.093, 10.083, 7.133], [-5.962, 5.967, 7.228], [2.028, 6.077, 7.224], [-2.022, 9.95, 7.283], [1.921, 10.018, 7.308], [-1.936, 6.014, 7.325], [-4.133, 10.003, 8.698], [-0.01, 2.14, 8.742], [-3.972, 14.027, 8.771], [-3.983, 5.909, 8.86], [0.114, 6.138, 8.858], [-0.064, 9.766, 8.911], [-7.827, 8.103, 9.913], [-4.206, 7.991, 10.02], [-0.155, 11.81, 10.048], [-4.102, 11.976, 10.051], [-0.056, 4.156, 10.145], [0.007, 7.888, 10.645], [-2.129, 11.689, 11.405], [-6.049, 8.803, 11.417], [1.944, 3.996, 11.458], [-6.047, 6.48, 11.483], [-2.311, 3.453, 11.47], [2.58, 8.342, 11.491], [-1.345, 5.721, 11.55], [-2.644, 8.661, 11.561], [-4.459, 7.688, 13.211], [-0.143, 10.394, 13.216], [-7.517, 7.671, 13.232], [0.257, 4.947, 13.266], [-1.175, 2.255, 13.27], [-1.413, 7.584, 13.273], [-3.104, 10.336, 13.298], [-4.812, 13.014, 13.304], [-6.141, 10.321, 13.318], [-2.788, 4.984, 13.367], [1.469, 7.629, 13.359], [-1.794, 13.063, 13.386], [-1.569, 9.446, 14.824], [-4.575, 9.436, 14.824], [0.311, 3.184, 14.823], [0.424, 1.406, 14.827], [-1.235, 4.081, 14.83], [1.42, 9.439, 14.832], [-4.695, 11.224, 14.836], [-2.9, 6.779, 14.842], [-6.038, 8.543, 14.842], [3.1, 6.768, 14.845], [-0.232, 12.116, 14.851], [-3.365, 13.914, 14.851], [-3.244, 12.126, 14.852], [-2.699, 3.185, 14.855], [1.654, 5.853, 14.853], [-0.037, 8.554, 14.852], [-3.022, 8.548, 14.857], [-4.361, 5.899, 14.86], [-1.686, 11.222, 14.859], [2.972, 8.54, 14.86], [-5.92, 6.795, 14.869], [1.777, 4.084, 14.867], [0.091, 6.744, 14.872], [-1.351, 5.854, 14.891], [-6.146, 10.326, 16.45], [-1.133, 2.303, 16.452], [-3.134, 10.33, 16.455], [-0.131, 10.331, 16.457], [-7.485, 7.662, 16.458], [-4.806, 13.006, 16.459], [-4.47, 7.665, 16.46], [-1.798, 13.012, 16.462], [1.539, 7.654, 16.462], [-1.464, 7.658, 16.464], [0.208, 4.971, 16.464], [-2.801, 4.979, 16.466], [1.651, 5.869, 18.075], [-4.701, 11.22, 18.072], [-3.028, 8.546, 18.076], [-1.357, 5.87, 18.079], [0.314, 3.194, 18.072], [-6.038, 8.547, 18.073], [-4.366, 5.873, 18.075], [-2.696, 3.195, 18.076], [2.987, 8.545, 18.074], [-3.363, 13.896, 18.073], [-1.692, 11.221, 18.075], [-0.02, 8.545, 18.076], [1.772, 4.09, 18.075], [-4.58, 9.443, 18.073], [-2.908, 6.768, 18.076], [-1.238, 4.09, 18.076], [0.433, 1.418, 18.072], [-5.917, 6.77, 18.076], [-0.235, 12.117, 18.076], [1.436, 9.441, 18.074], [3.108, 6.767, 18.074], [-3.243, 12.116, 18.074], [-1.572, 9.443, 18.074], [0.1, 6.765, 18.078], [0.209, 4.981, 19.689], [-6.144, 10.331, 19.685], [-4.472, 7.658, 19.687], [-2.8, 4.982, 19.688], [-1.129, 2.307, 19.686], [-7.482, 7.657, 19.685], [-1.798, 13.005, 19.685], [-0.126, 10.33, 19.687], [1.545, 7.656, 19.687], [-4.807, 13.004, 19.686], [-3.135, 10.33, 19.686], [-1.462, 7.657, 19.689], [1.653, 5.871, 21.298], [-4.7, 11.218, 21.298], [-3.027, 8.544, 21.3], [-1.354, 5.874, 21.299], [0.315, 3.199, 21.297], [-6.037, 8.546, 21.296], [-4.364, 5.872, 21.292], [-2.693, 3.198, 21.296], [2.989, 8.546, 21.296], [-3.363, 13.894, 21.292], [-1.691, 11.217, 21.296], [-0.018, 8.544, 21.302], [1.772, 4.092, 21.3], [-4.58, 9.441, 21.297], [-2.906, 6.769, 21.301], [-1.235, 4.095, 21.3], [0.435, 1.419, 21.296], [-5.916, 6.768, 21.294], [-0.233, 12.116, 21.295], [1.439, 9.441, 21.299], [3.11, 6.767, 21.297], [-3.244, 12.113, 21.295], [-1.57, 9.439, 21.299], [0.102, 6.768, 21.303]]}, "structure_relaxed_in_r2scan": {"lattice_angstrom": [[4.012, 8.024, 0.0], [-8.024, 8.024, 0.0], [1.191, -6.477, 39.245]], "species": ["Ti", "Ti", "Ti", "Ti", "Ti", "Ti", "Ti", "Ti", "Ti", "Ti", "Ti", "Ti", "B", "B", "B", "B", "B", "B", "B", "B", "B", "B", "B", "B", "B", "B", "B", "B", "B", "B", "B", "B", "B", "B", "B", "B", "Ti", "Ti", "Ti", "Ti", "Ti", "Ti", "Ti", "Ti", "Ti", "Ti", "Ti", "Ti", "P", "P", "P", "P", "P", "P", "P", "In", "In", "In", "In", "In", "In", "P", "P", "P", "P", "P", "P", "Al", "Al", "Al", "Al", "Al", "Al", "P", "P", "P", "P", "P", "P", "In", "In", "In", "In", "In", "In", "P", "P", "P", "P", "P", "P", "Al", "Al", "Al", "Al", "Al", "Al", "P", "P", "P", "P", "P", "P", "In", "In", "In", "In", "In", "In", "P", "P", "P", "P", "P", "P", "Al", "Al", "Al", "Al", "Al", "Al", "P", "P", "P", "P", "P", "P", "In", "In", "In", "In", "In", "In", "P", "P", "P", "P", "P", "P", "Al", "Al", "Al", "Al", "Al", "Al", "P", "P", "P", "P", "P", "P", "P", "P", "Ti", "Ti", "Ti", "Ti", "Ti", "Ti", "Ti", "Ti", "Ti", "Ti", "Ti", "Ti", "B", "B", "B", "B", "B", "B", "B", "B", "B", "B", "B", "B", "B", "B", "B", "B", "B", "B", "B", "B", "B", "B", "B", "B", "Ti", "Ti", "Ti", "Ti", "Ti", "Ti", "Ti", "Ti", "Ti", "Ti", "Ti", "Ti", "B", "B", "B", "B", "B", "B", "B", "B", "B", "B", "B", "B", "B", "B", "B", "B", "B", "B", "B", "B", "B", "B", "B", "B", "Ti", "Ti", "Ti", "Ti", "Ti", "Ti", "Ti", "Ti", "Ti", "Ti", "Ti", "Ti", "B", "B", "B", "B", "B", "B", "B", "B", "B", "B", "B", "B", "B", "B", "B", "B", "B", "B", "B", "B", "B", "B", "B", "B"], "cartesian_positions_angstrom": [[1.023, 3.432, -16.353], [-3.984, 11.47, -16.34], [-0.647, 6.122, -16.34], [-2.318, 8.802, -16.332], [-5.326, 8.78, -16.331], [-1.987, 3.433, -16.333], [-0.319, 0.754, -16.328], [2.365, 6.122, -16.33], [0.69, 8.797, -16.323], [-0.978, 11.475, -16.324], [-3.655, 6.114, -16.322], [-2.65, 14.139, -16.317], [-0.535, 4.32, -14.766], [-5.55, 12.351, -14.764], [-5.434, 10.571, -14.754], [-3.876, 9.691, -14.743], [-2.208, 7.01, -14.742], [0.919, 5.225, -14.753], [-6.899, 9.654, -14.734], [-0.426, 2.524, -14.734], [-0.76, 7.916, -14.729], [-0.874, 9.703, -14.717], [-6.772, 7.894, -14.718], [-3.757, 7.902, -14.711], [2.251, 7.896, -14.714], [-2.546, 12.364, -14.717], [-3.542, 4.328, -14.704], [-2.422, 10.602, -14.708], [-2.082, 5.219, -14.715], [0.796, 7.007, -14.718], [2.129, 9.665, -14.701], [-4.095, 13.249, -14.7], [0.587, 10.585, -14.682], [-5.215, 7.003, -14.695], [-4.222, 15.024, -14.673], [-5.089, 5.228, -14.669], [1.026, 3.421, -13.299], [-5.328, 8.82, -13.228], [-2.323, 8.832, -13.208], [-1.904, 3.428, -13.156], [-4.044, 11.475, -13.18], [-0.643, 6.114, -13.192], [0.666, 8.786, -13.158], [2.318, 6.075, -13.149], [-3.569, 6.1, -13.14], [-2.637, 14.13, -13.122], [-0.335, 0.725, -13.108], [-0.993, 11.479, -13.093], [-2.005, 7.366, -11.45], [-0.063, 4.445, -11.415], [1.909, 7.798, -11.392], [-3.361, 4.264, -11.382], [-2.728, 12.318, -11.369], [-6.539, 8.021, -11.34], [-5.819, 12.051, -11.217], [-1.601, 9.985, -10.436], [-1.762, 2.172, -10.278], [-5.834, 9.928, -9.699], [-2.148, 14.106, -9.704], [1.975, 6.061, -9.601], [-2.124, 5.787, -9.552], [0.16, 10.028, -8.518], [-3.68, 9.973, -8.442], [0.025, 2.031, -8.361], [-4.166, 6.033, -8.153], [-0.051, 5.999, -8.133], [-4.061, 14.046, -8.097], [-0.027, 11.939, -7.044], [-0.001, 8.119, -7.036], [-3.969, 11.915, -7.014], [-3.985, 8.1, -6.982], [-0.02, 0.074, -6.953], [0.016, 3.956, -6.936], [-1.993, 12.007, -5.693], [-6.012, 8.052, -5.697], [2.045, 3.983, -5.697], [1.98, 8.045, -5.691], [-2.032, 3.998, -5.71], [-1.985, 8.036, -5.696], [-2.006, 10.03, -4.14], [-6.018, 6.018, -4.14], [-6.018, 10.03, -4.14], [2.006, 6.018, -4.14], [2.006, 10.03, -4.14], [-2.006, 6.018, -4.14], [0.0, 10.03, -2.588], [-4.012, 6.018, -2.588], [-4.012, 10.03, -2.588], [-4.012, 14.041, -2.588], [0.0, 2.006, -2.588], [0.0, 6.018, -2.588], [0.0, 12.035, -1.294], [-4.012, 8.024, -1.294], [-4.012, 12.035, -1.294], [0.0, 0.0, -1.294], [0.0, 4.012, -1.294], [0.0, 8.024, -1.294], [-2.006, 12.035, 0.0], [-6.018, 8.024, 0.0], [2.006, 4.012, 0.0], [2.006, 8.024, 0.0], [-2.006, 4.012, 0.0], [-2.006, 8.024, 0.0], [-2.006, 10.03, 1.552], [-6.018, 6.018, 1.552], [-6.018, 10.03, 1.552], [2.006, 6.018, 1.552], [2.006, 10.03, 1.552], [-2.006, 6.018, 1.552], [0.0, 10.03, 3.104], [-4.012, 6.018, 3.104], [-4.012, 10.03, 3.104], [-4.012, 14.041, 3.104], [0.0, 2.006, 3.104], [0.0, 6.018, 3.104], [0.0, 12.035, 4.398], [-4.012, 8.024, 4.398], [-4.012, 12.035, 4.398], [0.0, 0.0, 4.398], [0.0, 4.012, 4.398], [0.0, 8.024, 4.398], [-1.997, 11.975, 5.704], [-6.022, 8.012, 5.694], [2.004, 4.077, 5.657], [2.011, 8.058, 5.673], [-2.01, 4.009, 5.729], [-2.014, 7.974, 5.69], [-6.104, 10.093, 7.151], [-5.956, 5.97, 7.216], [2.015, 6.077, 7.232], [-2.038, 9.944, 7.266], [1.919, 10.011, 7.292], [-1.919, 6.01, 7.314], [-4.135, 9.991, 8.71], [-0.032, 2.136, 8.763], [-3.965, 14.033, 8.754], [-3.976, 5.907, 8.842], [0.101, 6.138, 8.876], [-0.078, 9.771, 8.877], [-7.777, 8.089, 9.907], [-4.237, 7.964, 10.03], [-0.178, 11.807, 10.016], [-4.117, 11.982, 10.034], [-0.082, 4.141, 10.162], [-0.016, 7.947, 10.655], [-2.13, 11.721, 11.394], [-6.056, 8.831, 11.439], [1.94, 4.048, 11.454], [-6.005, 6.488, 11.466], [-2.43, 3.372, 11.501], [2.607, 8.232, 11.47], [-1.32, 5.71, 11.568], [-2.632, 8.651, 11.546], [-4.462, 7.701, 13.217], [-0.135, 10.403, 13.24], [-7.489, 7.67, 13.239], [0.258, 4.95, 13.28], [-1.182, 2.258, 13.255], [-1.406, 7.596, 13.278], [-3.083, 10.335, 13.296], [-4.806, 13.001, 13.309], [-6.12, 10.342, 13.33], [-2.776, 4.992, 13.372], [1.48, 7.66, 13.349], [-1.798, 13.075, 13.388], [-1.564, 9.449, 14.829], [-4.569, 9.447, 14.838], [0.318, 3.186, 14.825], [0.433, 1.411, 14.822], [-1.231, 4.088, 14.843], [1.43, 9.444, 14.839], [-4.686, 11.227, 14.851], [-2.894, 6.786, 14.841], [-6.032, 8.549, 14.853], [3.11, 6.777, 14.84], [-0.231, 12.128, 14.856], [-3.356, 13.92, 14.862], [-3.232, 12.131, 14.857], [-2.694, 3.193, 14.863], [1.659, 5.86, 14.854], [-0.032, 8.558, 14.856], [-3.02, 8.553, 14.855], [-4.353, 5.904, 14.87], [-1.687, 11.233, 14.863], [2.982, 8.542, 14.855], [-5.907, 6.803, 14.867], [1.786, 4.091, 14.867], [0.096, 6.754, 14.866], [-1.348, 5.863, 14.896], [-6.141, 10.333, 16.458], [-1.13, 2.308, 16.457], [-3.127, 10.338, 16.463], [-0.127, 10.341, 16.463], [-7.478, 7.667, 16.462], [-4.803, 13.012, 16.46], [-4.468, 7.672, 16.467], [-1.794, 13.017, 16.474], [1.548, 7.662, 16.466], [-1.461, 7.663, 16.467], [0.216, 4.975, 16.467], [-2.795, 4.984, 16.472], [1.655, 5.876, 18.079], [-4.698, 11.225, 18.078], [-3.025, 8.552, 18.08], [-1.354, 5.875, 18.082], [0.318, 3.198, 18.076], [-6.034, 8.551, 18.078], [-4.362, 5.878, 18.084], [-2.692, 3.201, 18.079], [2.99, 8.551, 18.076], [-3.361, 13.903, 18.081], [-1.689, 11.227, 18.079], [-0.018, 8.551, 18.079], [1.778, 4.097, 18.075], [-4.575, 9.449, 18.078], [-2.903, 6.774, 18.08], [-1.232, 4.097, 18.077], [0.438, 1.424, 18.075], [-5.912, 6.776, 18.079], [-0.23, 12.123, 18.08], [1.441, 9.448, 18.075], [3.113, 6.774, 18.078], [-3.238, 12.123, 18.077], [-1.566, 9.449, 18.078], [0.106, 6.771, 18.08], [0.212, 4.986, 19.69], [-6.143, 10.338, 19.688], [-4.469, 7.663, 19.689], [-2.796, 4.987, 19.69], [-1.126, 2.312, 19.689], [-7.478, 7.663, 19.686], [-1.796, 13.012, 19.688], [-0.123, 10.334, 19.69], [1.549, 7.662, 19.69], [-4.806, 13.012, 19.69], [-3.132, 10.335, 19.688], [-1.458, 7.661, 19.69], [1.654, 5.877, 21.301], [-4.7, 11.223, 21.3], [-3.025, 8.55, 21.303], [-1.352, 5.879, 21.3], [0.317, 3.204, 21.301], [-6.036, 8.553, 21.3], [-4.362, 5.878, 21.296], [-2.691, 3.202, 21.297], [2.991, 8.551, 21.302], [-3.362, 13.899, 21.297], [-1.69, 11.222, 21.297], [-0.017, 8.549, 21.304], [1.775, 4.098, 21.302], [-4.577, 9.447, 21.3], [-2.902, 6.774, 21.301], [-1.231, 4.1, 21.301], [0.439, 1.427, 21.301], [-5.912, 6.774, 21.297], [-0.229, 12.121, 21.296], [1.443, 9.448, 21.303], [3.113, 6.773, 21.301], [-3.241, 12.119, 21.295], [-1.567, 9.446, 21.304], [0.106, 6.774, 21.306]]}}, {"contact_face": "(10-10)", "contact_strains_percent": [3.1, -3.9], "area_angstrom2": 96.6, "formula": "Al24B100In24P56Ti60", "electron_barrier_eV": 0.99, "hole_barrier_eV": 1.24, "interface_energy_J_per_m2": 1.9, "rough_electron_barriers_at_the_semiconductors_upper_and_lower_faces_from_the_field_in_its_middle_eV": [0.81, 1.17], "k_mesh": [4, 4, 1], "largest_force_eV_per_angstrom": 0.099, "relaxation_settled": true, "thickest_mixed_layer_angstrom": 0.0, "contact_atoms": 160, "contact_atoms_over_3.6_angstrom_from_the_semiconductors": 100, "structure_from_the_learned_potential": {"lattice_angstrom": [[4.012, 8.024, 0.0], [-8.024, 8.024, 0.0], [0.623, 3.311, 38.756]], "species": ["Ti", "Ti", "Ti", "Ti", "Ti", "Ti", "Ti", "Ti", "Ti", "Ti", "B", "B", "B", "B", "B", "B", "B", "B", "B", "B", "B", "B", "B", "B", "B", "B", "B", "B", "B", "B", "Ti", "Ti", "Ti", "Ti", "Ti", "Ti", "Ti", "Ti", "Ti", "Ti", "P", "P", "P", "P", "P", "P", "P", "In", "In", "In", "In", "In", "In", "P", "P", "P", "P", "P", "P", "Al", "Al", "Al", "Al", "Al", "Al", "P", "P", "P", "P", "P", "P", "In", "In", "In", "In", "In", "In", "P", "P", "P", "P", "P", "P", "Al", "Al", "Al", "Al", "Al", "Al", "P", "P", "P", "P", "P", "P", "In", "In", "In", "In", "In", "In", "P", "P", "P", "P", "P", "P", "Al", "Al", "Al", "Al", "Al", "Al", "P", "P", "P", "P", "P", "P", "In", "In", "In", "In", "In", "In", "P", "P", "P", "P", "P", "P", "Al", "Al", "Al", "Al", "Al", "Al", "P", "P", "P", "P", "P", "P", "P", "Ti", "Ti", "Ti", "Ti", "Ti", "Ti", "Ti", "Ti", "Ti", "Ti", "B", "B", "B", "B", "B", "B", "B", "B", "B", "B", "B", "B", "B", "B", "B", "B", "B", "B", "B", "B", "Ti", "Ti", "Ti", "Ti", "Ti", "Ti", "Ti", "Ti", "Ti", "Ti", "B", "B", "B", "B", "B", "B", "B", "B", "B", "B", "B", "B", "B", "B", "B", "B", "B", "B", "B", "B", "Ti", "Ti", "Ti", "Ti", "Ti", "Ti", "Ti", "Ti", "Ti", "Ti", "B", "B", "B", "B", "B", "B", "B", "B", "B", "B", "B", "B", "B", "B", "B", "B", "B", "B", "B", "B", "Ti", "Ti", "Ti", "Ti", "Ti", "Ti", "Ti", "Ti", "Ti", "Ti", "B", "B", "B", "B", "B", "B", "B", "B", "B", "B", "B", "B", "B", "B", "B", "B", "B", "B", "B", "B"], "cartesian_positions_angstrom": [[-5.977, 11.945, -15.425], [-5.17, 8.729, -15.424], [1.242, 7.136, -15.418], [-2.371, 9.537, -15.412], [-1.557, 6.328, -15.41], [-3.97, 15.956, -15.414], [-3.18, 12.743, -15.408], [-0.748, 3.122, -15.402], [-4.364, 5.519, -15.395], [0.438, 10.346, -15.393], [-6.968, 9.939, -14.551], [-4.988, 13.946, -14.55], [-4.183, 10.742, -14.546], [-3.353, 7.523, -14.536], [0.252, 5.122, -14.541], [-6.175, 6.712, -14.534], [-0.574, 8.339, -14.532], [2.248, 9.148, -14.525], [-1.366, 11.545, -14.51], [-2.562, 4.32, -14.506], [-3.582, 14.344, -13.688], [-5.569, 10.322, -13.689], [1.64, 5.536, -13.688], [-0.344, 1.516, -13.676], [-2.783, 11.146, -13.668], [-4.764, 7.11, -13.665], [0.836, 8.751, -13.66], [-1.145, 4.718, -13.659], [-1.965, 7.934, -13.647], [0.042, 11.944, -13.627], [-3.775, 9.142, -12.892], [-0.153, 6.725, -12.878], [-6.557, 8.318, -12.872], [2.624, 7.528, -12.844], [-0.986, 9.939, -12.816], [0.725, 3.52, -12.819], [-2.943, 5.932, -12.81], [-4.652, 12.34, -12.818], [-1.788, 13.148, -12.737], [-2.134, 2.718, -12.73], [-3.678, 14.364, -11.706], [-0.227, 1.496, -11.686], [-2.909, 11.089, -11.646], [-4.675, 7.262, -11.651], [0.742, 8.632, -11.644], [-1.026, 4.782, -11.635], [0.04, 11.95, -11.62], [2.003, 5.71, -10.119], [-6.028, 10.596, -10.074], [-1.978, 6.551, -9.751], [-2.012, 9.411, -9.733], [-2.054, 2.375, -9.731], [-1.945, 13.61, -9.709], [-4.109, 10.025, -8.375], [0.098, 6.028, -8.341], [0.073, 2.064, -8.316], [-4.082, 14.005, -8.32], [-0.052, 10.062, -8.222], [-3.947, 5.982, -8.22], [-8.014, 8.031, -7.056], [-4.032, 12.014, -7.012], [0.023, 4.04, -6.997], [-4.072, 8.046, -7.002], [0.06, 8.013, -6.989], [0.003, 12.036, -6.908], [-2.034, 12.035, -5.689], [-6.048, 8.018, -5.7], [2.012, 4.01, -5.686], [2.048, 8.028, -5.701], [-1.976, 4.01, -5.683], [-2.007, 8.025, -5.737], [-2.006, 10.03, -4.14], [-6.018, 6.018, -4.14], [-6.018, 10.03, -4.14], [2.006, 6.018, -4.14], [2.006, 10.03, -4.14], [-2.006, 6.018, -4.14], [0.0, 10.03, -2.588], [-4.012, 6.018, -2.588], [-4.012, 10.03, -2.588], [-4.012, 14.041, -2.588], [0.0, 2.006, -2.588], [0.0, 6.018, -2.588], [0.0, 12.035, -1.294], [-4.012, 8.024, -1.294], [-4.012, 12.035, -1.294], [0.0, 0.0, -1.294], [0.0, 4.012, -1.294], [0.0, 8.024, -1.294], [-2.006, 12.035, 0.0], [-6.018, 8.024, 0.0], [2.006, 4.012, 0.0], [2.006, 8.024, 0.0], [-2.006, 4.012, 0.0], [-2.006, 8.024, 0.0], [-2.006, 10.03, 1.552], [-6.018, 6.018, 1.552], [-6.018, 10.03, 1.552], [2.006, 6.018, 1.552], [2.006, 10.03, 1.552], [-2.006, 6.018, 1.552], [0.0, 10.03, 3.104], [-4.012, 6.018, 3.104], [-4.012, 10.03, 3.104], [-4.012, 14.041, 3.104], [0.0, 2.006, 3.104], [0.0, 6.018, 3.104], [0.0, 12.035, 4.398], [-4.012, 8.024, 4.398], [-4.012, 12.035, 4.398], [0.0, 0.0, 4.398], [0.0, 4.012, 4.398], [0.0, 8.024, 4.398], [-2.011, 12.06, 5.679], [-6.028, 7.976, 5.696], [2.006, 3.996, 5.721], [2.016, 8.068, 5.73], [-2.0, 3.941, 5.685], [-2.004, 8.049, 5.701], [-1.993, 5.977, 7.143], [2.121, 6.041, 7.229], [-6.118, 9.968, 7.23], [-2.026, 10.089, 7.232], [-6.016, 5.995, 7.292], [1.989, 10.046, 7.371], [0.029, 6.066, 8.67], [-4.074, 9.965, 8.733], [-3.934, 5.87, 8.762], [-0.089, 10.202, 8.897], [-3.973, 14.006, 8.91], [0.002, 1.932, 8.949], [-0.262, 8.067, 9.895], [-3.779, 7.92, 9.935], [0.307, 4.116, 9.982], [-4.329, 11.919, 10.118], [-4.026, 15.949, 10.427], [-4.091, 4.144, 10.475], [-1.966, 7.664, 11.518], [1.856, 5.179, 11.595], [-2.599, 10.987, 11.635], [-1.371, 4.268, 11.629], [1.196, 8.551, 11.645], [-5.007, 6.803, 11.686], [-5.675, 10.009, 11.698], [-0.129, 6.423, 12.812], [-3.757, 8.856, 12.831], [-2.995, 5.638, 12.851], [-0.906, 9.629, 12.876], [2.76, 7.203, 12.898], [0.643, 3.23, 12.92], [-6.664, 8.048, 12.922], [-1.7, 12.848, 12.92], [-4.53, 12.017, 12.928], [-2.152, 2.419, 12.976], [0.89, 8.404, 13.687], [-2.729, 10.841, 13.696], [-1.157, 4.438, 13.696], [-4.78, 6.869, 13.7], [1.676, 5.216, 13.707], [-5.572, 10.042, 13.714], [-3.536, 14.021, 13.725], [-1.944, 7.634, 13.716], [0.066, 11.637, 13.738], [-0.354, 1.24, 13.746], [-0.531, 8.018, 14.544], [-3.357, 7.249, 14.552], [0.257, 4.841, 14.557], [-4.145, 10.427, 14.571], [-1.33, 11.239, 14.583], [-2.558, 4.04, 14.584], [-4.942, 13.633, 14.587], [2.274, 8.822, 14.595], [-6.167, 6.431, 14.593], [-6.974, 9.647, 14.606], [-1.55, 6.039, 15.431], [-2.333, 9.23, 15.437], [1.276, 6.826, 15.44], [-5.165, 8.436, 15.45], [-5.96, 11.648, 15.452], [-4.354, 5.233, 15.459], [0.467, 10.035, 15.463], [-3.139, 12.441, 15.467], [-0.749, 2.83, 15.471], [-3.953, 15.65, 15.483], [-1.342, 11.238, 16.344], [-0.534, 8.027, 16.326], [0.258, 4.835, 16.331], [-4.953, 13.643, 16.349], [-4.148, 10.433, 16.333], [-3.353, 7.236, 16.328], [-2.548, 4.035, 16.346], [2.267, 8.83, 16.351], [-6.96, 9.641, 16.354], [-6.156, 6.429, 16.349], [-2.746, 10.835, 17.217], [-1.944, 7.632, 17.203], [-1.144, 4.435, 17.216], [1.663, 5.226, 17.215], [-5.553, 10.038, 17.22], [-4.752, 6.834, 17.219], [0.061, 11.647, 17.218], [0.863, 8.428, 17.217], [-0.341, 1.215, 17.226], [-3.548, 14.046, 17.225], [-3.748, 8.834, 18.079], [-2.949, 5.632, 18.08], [-2.144, 2.422, 18.081], [0.663, 3.224, 18.081], [-6.558, 8.034, 18.087], [-1.742, 12.846, 18.084], [-0.938, 9.636, 18.077], [-0.138, 6.432, 18.076], [2.671, 7.231, 18.084], [-4.551, 12.042, 18.082], [-2.746, 10.836, 18.961], [-1.944, 7.631, 18.957], [-1.143, 4.429, 18.961], [1.665, 5.225, 18.96], [-5.552, 10.037, 18.962], [-4.751, 6.831, 18.964], [0.062, 11.646, 18.962], [0.863, 8.433, 18.961], [-0.34, 1.215, 18.964], [-3.548, 14.049, 18.964], [-4.149, 10.435, 19.842], [-3.347, 7.232, 19.845], [-2.546, 4.027, 19.842], [0.26, 4.827, 19.841], [-6.957, 9.638, 19.841], [-6.155, 6.429, 19.843], [-1.342, 11.241, 19.84], [-0.542, 8.032, 19.84], [2.267, 8.837, 19.839], [-4.953, 13.648, 19.838], [-5.151, 8.433, 20.718], [-4.352, 5.228, 20.72], [0.465, 10.043, 20.716], [-0.74, 2.823, 20.717], [-3.949, 15.656, 20.715], [-3.146, 12.444, 20.717], [-2.341, 9.235, 20.718], [-1.543, 6.031, 20.719], [1.267, 6.832, 20.714], [-5.955, 11.643, 20.716], [-4.148, 10.431, 21.585], [-3.346, 7.231, 21.596], [-2.546, 4.03, 21.588], [0.26, 4.828, 21.584], [-6.956, 9.634, 21.583], [-6.154, 6.431, 21.587], [-1.341, 11.241, 21.583], [-0.541, 8.03, 21.586], [2.267, 8.837, 21.578], [-4.952, 13.648, 21.577], [-5.551, 10.027, 22.466], [-4.753, 6.834, 22.479], [0.061, 11.651, 22.462], [-1.144, 4.434, 22.471], [-0.339, 1.214, 22.452], [-3.548, 14.054, 22.452], [-2.743, 10.832, 22.46], [-1.94, 7.628, 22.481], [0.864, 8.433, 22.455], [1.667, 5.226, 22.451]]}, "structure_relaxed_in_r2scan": {"lattice_angstrom": [[4.012, 8.024, 0.0], [-8.024, 8.024, 0.0], [0.621, 3.307, 38.728]], "species": ["Ti", "Ti", "Ti", "Ti", "Ti", "Ti", "Ti", "Ti", "Ti", "Ti", "B", "B", "B", "B", "B", "B", "B", "B", "B", "B", "B", "B", "B", "B", "B", "B", "B", "B", "B", "B", "Ti", "Ti", "Ti", "Ti", "Ti", "Ti", "Ti", "Ti", "Ti", "Ti", "P", "P", "P", "P", "P", "P", "P", "In", "In", "In", "In", "In", "In", "P", "P", "P", "P", "P", "P", "Al", "Al", "Al", "Al", "Al", "Al", "P", "P", "P", "P", "P", "P", "In", "In", "In", "In", "In", "In", "P", "P", "P", "P", "P", "P", "Al", "Al", "Al", "Al", "Al", "Al", "P", "P", "P", "P", "P", "P", "In", "In", "In", "In", "In", "In", "P", "P", "P", "P", "P", "P", "Al", "Al", "Al", "Al", "Al", "Al", "P", "P", "P", "P", "P", "P", "In", "In", "In", "In", "In", "In", "P", "P", "P", "P", "P", "P", "Al", "Al", "Al", "Al", "Al", "Al", "P", "P", "P", "P", "P", "P", "P", "Ti", "Ti", "Ti", "Ti", "Ti", "Ti", "Ti", "Ti", "Ti", "Ti", "B", "B", "B", "B", "B", "B", "B", "B", "B", "B", "B", "B", "B", "B", "B", "B", "B", "B", "B", "B", "Ti", "Ti", "Ti", "Ti", "Ti", "Ti", "Ti", "Ti", "Ti", "Ti", "B", "B", "B", "B", "B", "B", "B", "B", "B", "B", "B", "B", "B", "B", "B", "B", "B", "B", "B", "B", "Ti", "Ti", "Ti", "Ti", "Ti", "Ti", "Ti", "Ti", "Ti", "Ti", "B", "B", "B", "B", "B", "B", "B", "B", "B", "B", "B", "B", "B", "B", "B", "B", "B", "B", "B", "B", "Ti", "Ti", "Ti", "Ti", "Ti", "Ti", "Ti", "Ti", "Ti", "Ti", "B", "B", "B", "B", "B", "B", "B", "B", "B", "B", "B", "B", "B", "B", "B", "B", "B", "B", "B", "B"], "cartesian_positions_angstrom": [[-5.975, 11.945, -15.425], [-5.167, 8.723, -15.427], [1.241, 7.146, -15.425], [-2.363, 9.543, -15.41], [-1.559, 6.327, -15.407], [-3.971, 15.958, -15.4], [-3.181, 12.747, -15.397], [-0.745, 3.123, -15.396], [-4.366, 5.523, -15.387], [0.442, 10.347, -15.383], [-6.962, 9.938, -14.551], [-4.988, 13.952, -14.553], [-4.179, 10.735, -14.542], [-3.356, 7.53, -14.536], [0.254, 5.133, -14.539], [-6.172, 6.717, -14.529], [-0.568, 8.339, -14.534], [2.248, 9.154, -14.521], [-1.368, 11.551, -14.505], [-2.557, 4.323, -14.501], [-3.586, 14.346, -13.678], [-5.567, 10.318, -13.677], [1.643, 5.547, -13.677], [-0.338, 1.525, -13.666], [-2.785, 11.142, -13.656], [-4.76, 7.11, -13.658], [0.836, 8.757, -13.653], [-1.139, 4.724, -13.648], [-1.962, 7.933, -13.643], [0.044, 11.946, -13.618], [-3.781, 9.137, -12.891], [-0.139, 6.73, -12.882], [-6.564, 8.321, -12.875], [2.631, 7.541, -12.863], [-0.979, 9.944, -12.823], [0.716, 3.531, -12.84], [-2.949, 5.93, -12.812], [-4.638, 12.338, -12.843], [-1.805, 13.152, -12.71], [-2.119, 2.719, -12.701], [-3.694, 14.358, -11.708], [-0.215, 1.522, -11.686], [-2.916, 11.067, -11.641], [-4.672, 7.244, -11.646], [0.736, 8.641, -11.642], [-1.017, 4.81, -11.632], [0.039, 11.949, -11.613], [2.008, 5.632, -10.079], [-6.044, 10.624, -10.028], [-2.03, 6.58, -9.747], [-1.989, 9.387, -9.704], [-2.063, 2.407, -9.745], [-1.922, 13.527, -9.724], [-4.107, 10.03, -8.371], [0.076, 6.013, -8.357], [0.048, 2.056, -8.314], [-4.049, 13.999, -8.331], [-0.035, 10.071, -8.208], [-3.968, 5.971, -8.196], [-8.015, 8.021, -7.064], [-4.033, 12.016, -7.013], [0.018, 4.033, -6.998], [-4.079, 8.042, -7.007], [0.064, 8.007, -7.002], [0.001, 12.032, -6.892], [-2.042, 12.033, -5.678], [-6.052, 8.022, -5.692], [2.008, 4.012, -5.682], [2.046, 8.024, -5.698], [-1.974, 4.013, -5.671], [-2.007, 8.025, -5.737], [-2.006, 10.03, -4.14], [-6.018, 6.018, -4.14], [-6.018, 10.03, -4.14], [2.006, 6.018, -4.14], [2.006, 10.03, -4.14], [-2.006, 6.018, -4.14], [0.0, 10.03, -2.588], [-4.012, 6.018, -2.588], [-4.012, 10.03, -2.588], [-4.012, 14.041, -2.588], [0.0, 2.006, -2.588], [0.0, 6.018, -2.588], [0.0, 12.035, -1.294], [-4.012, 8.024, -1.294], [-4.012, 12.035, -1.294], [0.0, 0.0, -1.294], [0.0, 4.012, -1.294], [0.0, 8.024, -1.294], [-2.006, 12.035, 0.0], [-6.018, 8.024, 0.0], [2.006, 4.012, 0.0], [2.006, 8.024, 0.0], [-2.006, 4.012, 0.0], [-2.006, 8.024, 0.0], [-2.006, 10.03, 1.552], [-6.018, 6.018, 1.552], [-6.018, 10.03, 1.552], [2.006, 6.018, 1.552], [2.006, 10.03, 1.552], [-2.006, 6.018, 1.552], [0.0, 10.03, 3.104], [-4.012, 6.018, 3.104], [-4.012, 10.03, 3.104], [-4.012, 14.041, 3.104], [0.0, 2.006, 3.104], [0.0, 6.018, 3.104], [0.0, 12.035, 4.398], [-4.012, 8.024, 4.398], [-4.012, 12.035, 4.398], [0.0, 0.0, 4.398], [0.0, 4.012, 4.398], [0.0, 8.024, 4.398], [-2.009, 12.072, 5.685], [-6.027, 7.981, 5.693], [2.003, 4.007, 5.717], [2.012, 8.075, 5.726], [-2.002, 3.953, 5.691], [-2.002, 8.048, 5.701], [-1.989, 5.984, 7.161], [2.126, 6.051, 7.233], [-6.115, 9.976, 7.226], [-2.03, 10.09, 7.229], [-6.008, 6.008, 7.305], [1.982, 10.052, 7.373], [0.037, 6.084, 8.69], [-4.074, 9.971, 8.735], [-3.926, 5.916, 8.793], [-0.101, 10.22, 8.916], [-3.969, 14.006, 8.921], [-0.002, 1.951, 8.944], [-0.285, 8.082, 9.924], [-3.793, 7.964, 9.989], [0.329, 4.114, 9.998], [-4.335, 11.914, 10.136], [-3.962, 15.967, 10.404], [-4.192, 4.142, 10.476], [-1.964, 7.661, 11.575], [1.82, 5.218, 11.63], [-2.573, 10.946, 11.646], [-1.34, 4.252, 11.66], [1.149, 8.602, 11.678], [-4.983, 6.763, 11.708], [-5.673, 10.018, 11.697], [-0.124, 6.42, 12.852], [-3.765, 8.844, 12.835], [-2.977, 5.647, 12.868], [-0.91, 9.61, 12.925], [2.743, 7.209, 12.886], [0.642, 3.221, 12.923], [-6.653, 8.039, 12.909], [-1.707, 12.841, 12.92], [-4.528, 12.021, 12.881], [-2.146, 2.418, 13.011], [0.89, 8.397, 13.699], [-2.726, 10.837, 13.682], [-1.157, 4.438, 13.702], [-4.776, 6.853, 13.701], [1.678, 5.214, 13.695], [-5.569, 10.037, 13.703], [-3.538, 14.025, 13.722], [-1.938, 7.627, 13.71], [0.067, 11.636, 13.715], [-0.351, 1.233, 13.744], [-0.528, 8.013, 14.562], [-3.356, 7.242, 14.56], [0.26, 4.836, 14.565], [-4.146, 10.43, 14.565], [-1.333, 11.237, 14.581], [-2.556, 4.041, 14.589], [-4.944, 13.64, 14.587], [2.277, 8.811, 14.603], [-6.165, 6.429, 14.597], [-6.969, 9.642, 14.605], [-1.547, 6.034, 15.443], [-2.337, 9.227, 15.434], [1.274, 6.818, 15.449], [-5.158, 8.438, 15.447], [-5.954, 11.643, 15.443], [-4.35, 5.234, 15.463], [0.465, 10.033, 15.469], [-3.144, 12.442, 15.457], [-0.745, 2.824, 15.467], [-3.951, 15.646, 15.478], [-1.342, 11.24, 16.332], [-0.534, 8.021, 16.326], [0.26, 4.828, 16.324], [-4.953, 13.641, 16.335], [-4.148, 10.436, 16.318], [-3.351, 7.233, 16.322], [-2.547, 4.032, 16.34], [2.268, 8.822, 16.345], [-6.955, 9.638, 16.343], [-6.153, 6.428, 16.339], [-2.746, 10.836, 17.207], [-1.945, 7.63, 17.203], [-1.142, 4.43, 17.212], [1.664, 5.223, 17.211], [-5.55, 10.038, 17.211], [-4.749, 6.831, 17.215], [0.06, 11.648, 17.212], [0.863, 8.424, 17.215], [-0.338, 1.21, 17.218], [-3.548, 14.048, 17.216], [-3.746, 8.835, 18.075], [-2.949, 5.626, 18.082], [-2.147, 2.414, 18.079], [0.662, 3.218, 18.075], [-6.557, 8.032, 18.086], [-1.742, 12.846, 18.085], [-0.938, 9.634, 18.076], [-0.138, 6.427, 18.079], [2.67, 7.226, 18.087], [-4.551, 12.042, 18.076], [-2.746, 10.837, 18.95], [-1.945, 7.63, 18.949], [-1.141, 4.425, 18.951], [1.666, 5.22, 18.95], [-5.552, 10.037, 18.95], [-4.749, 6.832, 18.954], [0.062, 11.646, 18.953], [0.863, 8.429, 18.952], [-0.338, 1.212, 18.954], [-3.547, 14.048, 18.953], [-4.149, 10.433, 19.83], [-3.346, 7.23, 19.839], [-2.545, 4.027, 19.831], [0.261, 4.824, 19.83], [-6.957, 9.637, 19.83], [-6.153, 6.429, 19.832], [-1.342, 11.24, 19.829], [-0.542, 8.029, 19.831], [2.267, 8.835, 19.827], [-4.953, 13.646, 19.827], [-5.152, 8.43, 20.712], [-4.353, 5.223, 20.706], [0.462, 10.04, 20.699], [-0.742, 2.816, 20.704], [-3.95, 15.653, 20.7], [-3.145, 12.442, 20.699], [-2.341, 9.236, 20.705], [-1.544, 6.029, 20.712], [1.267, 6.829, 20.7], [-5.954, 11.643, 20.703], [-4.15, 10.432, 21.569], [-3.347, 7.23, 21.586], [-2.544, 4.027, 21.571], [0.26, 4.826, 21.569], [-6.956, 9.634, 21.568], [-6.152, 6.429, 21.572], [-1.341, 11.24, 21.57], [-0.543, 8.03, 21.573], [2.267, 8.835, 21.563], [-4.951, 13.646, 21.563], [-5.553, 10.027, 22.454], [-4.752, 6.832, 22.47], [0.063, 11.649, 22.448], [-1.143, 4.432, 22.458], [-0.34, 1.213, 22.437], [-3.547, 14.049, 22.441], [-2.745, 10.831, 22.447], [-1.941, 7.628, 22.472], [0.863, 8.432, 22.442], [1.666, 5.221, 22.438]]}}], "notes_on_the_results": {"notes": ["in cells 1, 2 and 3 the two interfaces together are rich in the semiconductor's anions, as the search could choose among a face's endings and add atoms; a real contact with fewer to draw on could have another barrier", "the search could add or remove atoms at the chemical potentials given, as if from a reservoir, and the interface energy includes what that gained; had the two crystals been their only source, with pure elements left over or the alloy's proportions shifted, the same cells would give 3.54 J/m², or less if those elements reacted in turn", "along (001) this ordered alloy is a stack of pure planes, and the search tried only three of each face's four endings, so which parent compound's layer meets the contact, and a surplus of up to a plane, may come from that limit or from only a slight preference"]}, "run_times": ["structure search with the learned potential PET-MAD, 8 runs (134 to 316 atoms): 434 to 1,424 s each on 16 vCPUs (AMD EPYC, Intel Xeon).", "r²SCAN relaxation in our DFT code, 3 runs (215 to 264 atoms): 160 to 490 s each on 16 vCPUs (AMD EPYC).", "r²SCAN single point in our DFT code (215 atoms): 1,190 s on 16 vCPUs (AMD EPYC).", "r²SCAN single point in our DFT code, 2 runs (261 to 264 atoms): 361 to 393 s each on 60 vCPUs (Intel Xeon)."]}